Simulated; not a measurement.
{"series": "SiH2I2* → SiH2I* + I* on TaSi₂(10-12)", "what_changes": "the layer that covers the face", "about": "These values are gathered from the members' own records, and the series may have further members that aren't given here. A pair of members is compared in the methods that have both. The methods disagree on it if two put it in opposite orders, each by more than any stated margin, and it's otherwise too close to tell if one is within that margin. Signs are counted likewise. A percentage is null where the mean size is within the margin. Agreement between methods doesn't show that they're right.", "quantities": [{"quantity": "the top above the free molecule, in eV", "methods_and_checks": ["Plane-wave PAW DFT. rev-vdW-DF2 made the structures and vibrations, from starts that learned potentials proposed, and r²SCAN+rVV10, optB88-vdW and RPBE are single points on those structures. optB88-vdW is close kin to rev-vdW-DF2, so their agreement shows little. RPBE has no dispersion, so it binds large fragments too weakly, to the slab and to each other. A star marks what is adsorbed. Energies are electronic, with no zero-point energy unless they say so. PET-MAD ran with D3 dispersion. A covered cell keeps its whole layer, and no barrier to getting through that is counted. Against 15 barriers of small molecules on Ru, Rh, Ir and NiAl, derived from measurements (three are those of functionals that match molecular beams, one of them RPBE), the mean absolute error was 0.41 eV (46% of the mean size) in rev-vdW-DF2, 0.50 (55%) in r²SCAN+rVV10, 0.35 (39%) in optB88-vdW and 0.16 (18%) in RPBE. On average rev-vdW-DF2 put the 7 from the gas 0.56 eV (77%) too low, the 5 splittings on the surface 0.29 eV (31%) too low and the 3 recombinations 0.28 eV (22%) too high. In rev-vdW-DF2, 29 differences between them of over 0.2 eV (0.87 on average) were 58% off, and 86% had the right sign. So rev-vdW-DF2 missed our pass mark (0.2 eV and 25%, with differences under 50% off and 85% right in sign). RPBE met it. Trends between faces are barely tested. No measured case had a halogen, a precursor or a large ligand, or was on Mo or a silicide. That check is of clean faces. Among spectators only two values were checked, water's binding among O on Ru and CO's barrier to burning among O on Rh (with 0.44 of a layer, against the measured 0.5), and the mean absolute error was 0.18 eV (20% of the mean size) in rev-vdW-DF2, 0.33 (37%) in r²SCAN+rVV10, 0.18 (21%) in optB88-vdW and 0.27 (30%) in RPBE. These are too few for a pass."], "members": [{"member": "none", "rev-vdW-DF2": -1.02, "r²SCAN+rVV10": -1.05, "optB88-vdW": -0.83, "RPBE": 0.05}, {"member": "N(CH3)2*, 6 in the cell, or 3.9 a nm²", "note": "On the lowest proposed path DFT couldn't converge this step's saddle, so the barrier is only an estimate, which may be too high or too low. Its own record lists doubts. ", "rev-vdW-DF2": 0.39, "r²SCAN+rVV10": 0.35, "optB88-vdW": 0.36, "RPBE": 2.58}, {"member": "I*, 10 in the cell, or 6.5 a nm²", "note": "Its own record lists doubts. ", "rev-vdW-DF2": 1.75, "r²SCAN+rVV10": 2.03, "optB88-vdW": 1.83, "RPBE": 3.64}, {"member": "Br*, 12 in the cell, or 7.9 a nm²", "note": "On the lowest proposed path DFT couldn't converge this step's saddle, so the barrier is only an estimate, which may be too high or too low. Its own record lists doubts. ", "rev-vdW-DF2": 2.07, "r²SCAN+rVV10": 2.38, "optB88-vdW": 2.06, "RPBE": 4.0}, {"member": "CH3O*, 12 in the cell, or 7.9 a nm²", "note": "On the lowest proposed path DFT found no saddle, and its start relaxed straight to the products. Its own record lists doubts. ", "r²SCAN+rVV10": -0.32, "optB88-vdW": -0.03, "RPBE": 2.14}, {"member": "Cl*, 14 in the cell, or 9.2 a nm²", "note": "The reactants are still whole on both sides of this saddle, so it only changes how they're bound. Its own record lists doubts. ", "r²SCAN+rVV10": 2.35, "optB88-vdW": 2.07, "RPBE": 4.04}, {"member": "Si*, 18 in the cell, or 11.8 a nm²", "note": "Its own record lists doubts.", "rev-vdW-DF2": -0.38, "r²SCAN+rVV10": -0.3, "optB88-vdW": -0.43, "RPBE": 0.96}]}]}